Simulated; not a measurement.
{"formula": "Ti6CN", "space_group": "P-31c", "property": "Raman spectrum", "method": {"name": "harmonic modes at Γ, from force constants by perturbation theory in r²SCAN", "program": "The DFT code, with our own scripts for the modes and their symmetries", "known_error": "In our tests on 8 metals, half of 23 measured Raman lines were met within 2.1%, but three were 13 to 15% off."}, "notes": ["Only a few kinds of bond are examined in naming a mode's motion, so it may also stretch others.", "The lines' areas aren't calculated.", "The k-points can move a metal's low modes far: in our tests a denser mesh raised one by half in one metal, and made a large imaginary one real in another."], "caution": "Some of these results are doubtful; see the notes after them.", "structure": {"cell": {"a": 5.178, "c": 9.72}, "sites": [["Ti", "12i", 0.0103, 0.3317, 0.1235], ["C", "2c", "1/3", "2/3", 0.25], ["N", "2b", 0, 0, 0]], "relaxed_in": "r²SCAN", "starting_structure": "a calculated one from the Alexandria database"}, "values": {"lines_allowed_by_symmetry": 10, "strongest_line_cm-1": null, "strongest_line_percent_of_area": null, "strongest_line_efficiency_1e-9_per_cm_per_sr": null, "total_efficiency_1e-9_per_cm_per_sr": null, "lines": [{"frequency_cm-1": 85, "symmetry": "Eg", "kinetic_energy_and_motion": "Ti 93%"}, {"frequency_cm-1": 137, "symmetry": "Eg", "kinetic_energy_and_motion": "Ti 100%"}, {"frequency_cm-1": 216, "symmetry": "Eg", "kinetic_energy_and_motion": "Ti 100%"}, {"frequency_cm-1": 222, "symmetry": "Eg", "kinetic_energy_and_motion": "Ti 94%"}, {"frequency_cm-1": 239, "symmetry": "Eg", "kinetic_energy_and_motion": "Ti 99%"}, {"frequency_cm-1": 250, "symmetry": "A1g", "kinetic_energy_and_motion": "Ti 100%"}, {"frequency_cm-1": 259, "symmetry": "Eg", "kinetic_energy_and_motion": "Ti 100%"}, {"frequency_cm-1": 272, "symmetry": "A1g", "kinetic_energy_and_motion": "Ti 100%"}, {"frequency_cm-1": 390, "symmetry": "A1g", "kinetic_energy_and_motion": "Ti 100%"}, {"frequency_cm-1": 604, "symmetry": "Eg", "kinetic_energy_and_motion": "C 86%; stretches Ti–C"}], "optical_modes_by_where_symmetry_allows_them": {"Raman": "3A1g + 7Eg", "infrared": "4A2u + 8Eu", "neither Raman nor infrared": "4A1u + 4A2g"}}, "ground_state": {"method": "r²SCAN", "program": "dft", "energy_above_hull_meV_per_atom": 58, "magnetic_order": "none"}, "notes_on_the_results": {"notes": ["In r²SCAN the crystal has no gap, so any laser would be in resonance.", "A separate calculation of its harmonic spectrum, by frozen waves, found no imaginary mode at its own wavevectors."]}, "run_times": {"this_property": ["r²SCAN DFPT Γ-point phonons with their ground state (16 atoms, 500 k-points): 42 min on 16 vCPUs (Intel Xeon)."]}}